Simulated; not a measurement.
{"formula": "CrTiO4", "space_group": "P2/c", "property": "effective masses", "method": {"name": "r²SCAN+U without spin–orbit coupling or phonons, as the bare bands' conductivity masses, averaged over each edge's carriers at 300 K", "program": "The DFT code and BoltzTraP2 26.3.1", "known_error": "We have no test on magnets, whose masses depend strongly on the functional and the U."}, "notes": ["A carrier's mass is the harmonic mean over directions.", "The distance to the next band is the least at one k-point, among the states within 0.1 eV of the edge.", "A density-of-states mass is that of one band with both spins which would hold as many carriers.", "The moments are held in their order, which a real crystal may have lost at 300 K. Another order, even of nearly the same energy, can halve or double a heavy mass.", "These masses can depend strongly on the U, and with the same U two codes differed by a quarter in one of our tests. Real carriers in such a crystal may hop as small polarons, which are left out.", "Coordinates of k are in the reciprocal axes of the conventional cell.", "The remaining notes are on the crystal's structure and ground state.", "r²SCAN+U can choose the wrong magnetic order, or give one to a crystal that really has none."], "caution": "Some of these results are doubtful; see the notes after them.", "structure": {"cell": {"a": 4.447, "b": 5.384, "c": 4.93, "beta": 91.93}, "sites": [["Cr", "2e", 0, 0.1534, 0.25], ["Ti", "2f", 0.5, 0.6695, 0.25], ["O", "4g", 0.2252, 0.1177, 0.9196], ["O", "4g", 0.2679, 0.3764, 0.4094]], "relaxed_in": "r²SCAN+U (U = 1 eV on Cr and 1.4 eV on Ti)", "starting_structure": "a calculated one from the Alexandria database"}, "values": {"electron_mass_mₑ": 2.2, "electron_masses_by_direction_mₑ": {"at 11° from the normal to the bc plane": 1.1, "along b": 3.6, "at 11° from c": 7.0}, "electron_density_of_states_mass_mₑ": 3.4, "effective_density_of_conduction_states_at_300_K_per_cm3": 1.6e+20, "conduction_bottom_at": "near k = (0.18, 0, 0.39)", "distance_to_the_next_conduction_band_of_its_spin_eV": 0.03, "distance_to_the_conduction_bottom_of_the_other_spin_eV": 1.73, "hole_mass_mₑ": 1.8, "hole_masses_by_direction_mₑ": {"at 9° from [10−1]": 1.2, "at 3° from [101]": 1.9, "along b": 4.5}, "hole_density_of_states_mass_mₑ": 2.3, "effective_density_of_valence_states_at_300_K_per_cm3": 8.7e+19, "valence_top_at": "zone-boundary point k = (0, 0.5, 0)", "distance_to_the_next_valence_band_of_its_spin_eV": 0.17, "distance_to_the_valence_top_of_the_other_spin_eV": 0.9}, "ground_state": {"method": "r²SCAN+U", "program": "dft", "energy_above_hull_meV_per_atom": 67, "magnetic_order": "ferromagnetic"}, "notes_on_the_results": {"notes": ["HSE06 puts the conduction bottom near k = (0.07, 0, 0.1), so the electrons' masses may differ from these.", "The gap of these bands, 0.20 eV, is well under HSE06's, 1.59, but HSE06 can overstate the gaps of such compounds, so either may be the nearer.", "The real crystal may be a metal, without these band edges.", "The remaining notes are on the crystal's structure and ground state.", "Another structure of this formula, one from Alexandria in space group P2_1/c, lies 17 meV per atom below the crystal.", "In our tests on oxides of tetravalent or pentavalent Cr, so narrow a gap in r²SCAN with a U was typically a quarter of HSE06's. So it may be several times too narrow, though the only one that we could set against measurement was too wide."]}, "run_times": {"this_property": ["r²SCAN+U single point with band energies, 6 runs (12 atoms, 336 k-points, spin-polarised): from 15 s (bands at 258 k-points) to 24 s (bands at 320 k-points) on 16 vCPUs (AMD EPYC), summing to 1.9 min.", "BoltzTraP2, band interpolation and Boltzmann transport (12 atoms, 4 bands, 638 irreducible k-points): 10 s on 4 vCPUs (AMD EPYC).", "Together these used 30 vCPU-minutes."]}}